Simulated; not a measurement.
{"formula": "Ba4PdZn3", "space_group": "Pmm2", "property": "plasma frequency and Fermi velocity", "method": {"name": "r²SCAN", "program": "The DFT code and BoltzTraP2 26.3.1", "known_error": "In our tests on 28 metals, its plasma frequencies missed the measured ones by 13% in the median and were mostly too high, most of all in the magnets Fe and FeSn, at 1.7 and 2.6 times the measured."}, "notes": ["BoltzTraP2 interpolated the bands from 339 irreducible k-points. The sums over the Fermi surface are at 300 K, without spin–orbit coupling. The plasma frequency is Drude's, unscreened. All electrons are taken to have one mean free path λ, which isn't calculated. Correlations that make electrons heavier are left out."], "structure": {"cell": {"a": 4.73, "b": 4.766, "c": 12.274}, "sites": [["Ba", "1a", 0, 0, 0], ["Ba", "1b", 0, 0.5, 0.4799], ["Ba", "1c", 0.5, 0, 0.7081], ["Ba", "1d", 0.5, 0.5, 0.2087], ["Pd", "1a", 0, 0, 0.301], ["Zn", "1b", 0, 0.5, 0.8024], ["Zn", "1c", 0.5, 0, 0.3977], ["Zn", "1d", 0.5, 0.5, 0.9056]], "relaxed_in": "r²SCAN", "starting_structure": "a calculated one from the Alexandria database"}, "values": {"plasma_frequency_eV": 2.58, "rms_fermi_velocity_1e5_m_per_s": 3.21, "resistivity_times_mean_free_path_1e-16_ohm_m2": 26.4, "lowest_plasma_frequency_eV": 1.45, "highest_plasma_frequency_eV": 3.0, "resistivity_times_mean_free_path_along_best_axis_1e-16_ohm_m2": 20.0, "resistivity_times_mean_free_path_along_worst_axis_1e-16_ohm_m2": 72.8}, "ground_state": {"method": "r²SCAN", "program": "dft", "energy_above_hull_meV_per_atom": 33, "magnetic_order": "none"}, "notes_on_the_results": {"notes": ["The plasma frequency is 3.00 eV along a, 2.97 along b and 1.45 along c, with a root mean square of 2.58. On their own k-mesh, these sums have 0.85 states per eV and atom at the Fermi level.", "The resistivity times λ is 20.0 × 10⁻¹⁶ Ω m² along a, 20.0 along b and 72.8 along c, with a harmonic mean of 26.4."]}, "run_times": {"this_property": ["r²SCAN single point with band energies (8 atoms, 168 k-points, bands at 64 k-points): 38 s on 4 vCPUs (AMD EPYC).", "r²SCAN single point with band energies, 4 runs (8 atoms, 168 k-points): from 23 s (bands at 150 k-points) to 34 s (bands at 320 k-points) on 16 vCPUs (AMD EPYC), summing to 1.9 min.", "BoltzTraP2, band interpolation and Boltzmann transport, 3 runs (8 atoms): from 2 s (6 bands, 64 irreducible k-points) to 3 s (7 bands, 339 irreducible k-points) on 4 vCPUs (AMD EPYC), summing to 8 s.", "Together these used 33 vCPU-minutes."]}}